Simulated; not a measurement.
{"formula": "TiO2", "space_group": "C2/m", "property": "surface energy and band edges", "of": {"face": "(0 0 1)", "termination": "O, with O at 0.15 Å and Ti2O at 0.51 Å beneath it as cut"}, "method": {"name": "r²SCAN on a slab, with HSE06 for the band edges that are marked so", "program": "dft", "known_error": "In our tests on ten faces, ionisation energies were on average 0.4 eV off in HSE06 and 0.8 in r²SCAN, and up to 1.1 and 1.7 too low (MgO), and seven faces' affinities 0.3 and 0.4 eV off on average, and up to 0.9 and 1.2; the surface energy is untested."}, "notes": ["The band edges are the crystal's own, and leave out the face's states in the gap.", "The cut breaks 17.6 Ti–O (2.13 to 2.33 Å) bonds per nm², for the two new faces together.", "The slab is bare and stoichiometric. A learned potential (PET-OMat) chose its cut and starting positions, from which r²SCAN relaxed it, with its middle held. A reconstruction may have been missed.", "The remaining notes are on the crystal's structure and ground state.", "In a wide-gap oxide of Ti, V, Nb, Ta, Mo or W, the gap in r²SCAN is typically 0 to 15% below the measured edge of absorption, by our tests."], "values": {"surface_energy_J_per_m2": 0.62, "ionisation_energy_eV": 7.48, "electron_affinity_eV": 4.28, "ionisation_energy_hse06_eV": 8.2, "electron_affinity_hse06_eV": 3.82, "gap_at_face_eV": 2.93, "filled_surface_states_above_valence_top_eV": 0.27, "tensile_surface_stress_averaged_over_directions_N_per_m": 3.7, "outer_atoms_move_out_from_slab_middle_A": {"O": -0.01}}, "measured": ["Measured on TiO2 (phase not stated): electron affinity 4 eV.", "Measured on TiO2 (phase not stated): electron affinity 4.1 eV (from conduction band minimum versus vacuum).", "Measured on TiO2 (P42/mnm): ionisation energy 7.36 eV (single crystal, (001) face, photoelectron spectroscopy).", "Measured on TiO2 (P42/mnm): ionisation energy 7.57 eV (single crystal, (001) face, UPS work function plus XPS valence-band edge).", "Measured on TiO2 (rutile, P42/mnm): mean surface energy 2.2 J/m² (surface enthalpy).", "Measured on TiO2 (rutile, P42/mnm): mean surface energy 2.2 J/m² (calorimetry)."], "structure": {"cell": {"a": 12.187, "b": 3.733, "c": 6.561, "beta": 107.01}, "sites": [["Ti", "4i", 0.1007, 0, 0.2097], ["Ti", "4i", 0.1944, 0, 0.7827], ["O", "4i", 0.0583, 0, 0.8705], ["O", "4i", 0.133, 0, 0.5036], ["O", "4i", 0.264, 0, 0.1531], ["O", "4i", 0.3615, 0, 0.7942]], "relaxed_in": "r²SCAN", "starting_structure": "a calculated one from the Materials Project", "slab": {"atoms": 36, "thickness_A": 18.8, "surface_cell": {"a": 3.73, "b": 6.37, "gamma": 107.0}}}, "ground_state": {"method": "r²SCAN", "program": "dft", "energy_above_hull_meV_per_atom": 0, "magnetic_order": "none"}, "run_times": {"this_property": ["The learned potential PET-OMat, first guess at the structure, which DFT may not use (12 atoms): 14 s on 4 vCPUs (AMD EPYC).", "The learned potential PET-OMat, screening and relaxations of candidate slabs, 3 runs (at most 128 atoms): from 50 s (1 face) to 3.4 min (14 faces) on 16 vCPUs, summing to 5.3 min.", "r²SCAN relaxation in a fixed cell, 6 runs (cell with vacuum): from 8 s (24 atoms, 15 k-points, 4 steps) to 68 s (108 atoms, 6 k-points, 8 steps) on 16 vCPUs (AMD EPYC), summing to 2.7 min.", "r²SCAN single point, 7 runs: from 10 s (12 atoms, 144 k-points) to 32 s (72 atoms, 2 k-points, cell with vacuum) on 4 vCPUs (AMD EPYC), summing to 1.9 min.", "r²SCAN single point, 5 runs (cell with vacuum): from 13 s (36 atoms, 36 k-points) to 43 s (108 atoms, 8 k-points) on 16 vCPUs (AMD EPYC), summing to 2.0 min.", "r²SCAN single point with band energies, 3 runs (cell with vacuum): from 24 s (36 atoms, 36 k-points, bands at 32 k-points) to 1.8 min (108 atoms, 8 k-points, bands at 17 k-points) on 16 vCPUs (AMD EPYC), summing to 2.8 min.", "r²SCAN single point with band energies, 2 runs (12 atoms, bands at 1 k-point): 7 s (36 k-points) and 7 s (72 k-points) on 4 vCPUs (AMD EPYC).", "HSE06 single point with band energies (12 atoms, 36 k-points, bands at 6 k-points): 14 s on 16 vCPUs (AMD EPYC).", "HSE06 single point, 3 runs (cell with vacuum): from 1.7 min (24 atoms, 8 k-points) to 10 min (72 atoms, 2 k-points) on 16 vCPUs (AMD EPYC), summing to 16 min.", "Together these used 7.8 vCPU-hours.", "These runs were for 3 cuts of its faces together."]}}